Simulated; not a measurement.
{"formula": "TiMnRuGe", "space_group": "I-4m2", "property": "altermagnetism and spin splitting", "method": {"name": "r²SCAN", "program": "dft", "known_error": "Its classing of a given order agreed with a second analysis for all 137 antiferromagnets in our tests, so it is as sure as the calculated order and structure."}, "notes": ["The remaining notes are on the crystal's structure and ground state.", "r²SCAN can give a metal moments that are too large, or that the real one lacks, and can choose the wrong order."], "structure": {"cell": {"a": 4.039, "c": 6.879}, "sites": [["Ti", "2a", 0, 0, 0], ["Mn", "2c", 0, 0.5, 0.25], ["Ru", "2d", 0, 0.5, 0.75], ["Ge", "2b", 0, 0, 0.5]], "relaxed_in": "r²SCAN", "starting_structure": "a calculated one from the Open Quantum Materials Database"}, "values": {"is_altermagnet": false, "largest_spin_moment_within_a_sphere_μB": 3.33}, "ground_state": {"method": "r²SCAN", "program": "dft", "energy_above_hull_meV_per_atom": 150, "magnetic_order": "antiferromagnetic"}, "notes_on_the_results": {"notes": ["In the calculated order, spins are parallel out to 4.04 Å, and opposed in all of the Mn–Mn pairs at 4.47 Å and in none at 5.71 Å. The real crystal's pattern can be another.", "It isn't an altermagnet, since a translation takes one spin's atoms to the other's, which makes the two spins' bands the same at every k-point. None of the orders that were searched is one.", "The remaining notes are on the crystal's structure and ground state.", "The crystal's relaxation began in space group F-43m with 4 atoms in the primitive cell, and didn't keep that symmetry."]}}